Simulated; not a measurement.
{"formula": "Pd5Ag5Au2", "space_group": "C2/m", "property": "optical response and colour of a metal", "method": {"name": "r²SCAN", "program": "dft", "known_error": "In our tests on 21 metals, its reflectance near 633 nm missed the measured one by 4 percentage points in the median, but by 19 to 28 in copper, TiN and AuAl₂, and in an earlier test by 38 in VN."}, "notes": ["The spectrum is that of independent particles, without local fields or spin–orbit coupling. The free electrons' damping isn't calculated, but taken as 0.1 eV. The transitions between bands are smeared by 0.1 eV, and their lifetimes, which would smooth peaks and dips, are left out.", "A reflectance is a flat surface's at normal incidence, and the colour is that of its mirror reflection in daylight. They and ε are means over polarisations. The film is free-standing and has that mean ε, and the sunlight is AM1.5G. The sphere is far smaller than the wavelength, and a value for a range is a mean over photon energy.", "r²SCAN puts the filled d bands of Ag too high, so any transitions from them begin too low, in a true metal by some tenths of an eV.", "The lowest plasmon is taken as the first energy at which ε₁ rises through zero with an ε₂ under 2, or under 5 if that zero is sharp."], "structure": {"cell": {"a": 11.948, "b": 4.04, "c": 8.991, "beta": 116.13}, "sites": [["Pd", "2a", 0, 0, 0], ["Pd", "4i", 0.1683, 0, 0.5007], ["Pd", "4i", 0.2503, 0, 0.2529], ["Ag", "2d", 0, 0.5, 0.5], ["Ag", "4i", 0.3342, 0, 0.9996], ["Ag", "4i", 0.4134, 0, 0.7482], ["Au", "4i", 0.0835, 0, 0.7481]], "relaxed_in": "r²SCAN", "starting_structure": "a calculated one from the Alexandria database"}, "values": {"unscreened_plasma_energy_of_free_electrons_eV": 5.38, "least_unscreened_plasma_energy_over_polarisations_eV": 5.02, "polarisation_of_plasmon_and_onset": "in the direction in which the crystal conducts best", "lowest_plasmon_eV": null, "interband_onset_eV": null, "reflectance_percent": {"450 nm": 52, "550 nm": 57, "633 nm": 60, "650 nm": 61}, "permittivity_at_633_nm": {"ε1": -6.8, "ε2": 17}, "interband_ε2": {"0.5 eV": 54, "0.75 eV": 28, "1 eV": 25, "1.25 eV": 23, "1.5 eV": 20, "2 eV": 16, "3 eV": 10, "5 eV": 4.6}, "plasmonic_quality_−ε1/ε2_at_633_nm": 0.4, "colour_CIELAB": {"L*": 80, "a*": 1, "b*": 5, "C*": 5}, "sunlight_absorbed_by_an_opaque_piece_percent": 36, "daylight_through_a_10_nm_film_percent": 29, "width_of_hyperbolic_range_eV": 0.0, "absorption_of_a_small_sphere_in_water_um2_per_um3": {"400 to 700 nm": 21, "700 to 1350 nm": 5.7}, "mean_interband_ε2_from_800_to_2500_nm": 27}, "ground_state": {"method": "r²SCAN", "program": "dft", "energy_above_hull_meV_per_atom": 6, "magnetic_order": "none"}, "notes_on_the_results": {"notes": ["The free electrons' plasma energy is 5.38 eV (6.0 at 15° from a, 5.1 along b and 5.0 at 41° from c). The plasmon is given for light polarised in the direction in which the crystal conducts best. That polarisation's ε₁ first rises through zero at 6.60 eV, but with an ε₂ of 2.8 that is too damped to count as a plasmon. With such a loss a zero counts only if its width is under a fifth of its energy, and this one's width is more than that energy. That polarisation has no plasmon up to 24 eV.", "For light polarised in the direction in which the crystal conducts best, the ε₂ of the transitions between bands is already over 1 at 0.3 eV, the lowest energy that is looked at, so no onset is given.", "The absorption of a small sphere of it in water has no strong, clear peak between 0.5 and 5 eV, but rises to 99 μm² per μm³ by 5 eV. The sphere's plasmon needs ε₁ near −3.5 and a small ε₂.", "From 6.60 eV to 6.78 eV, ε₁ is negative for one polarisation and positive for another. But to count as hyperbolic it has to be larger in size than ε₂ in both, and no such range is 0.05 eV wide. Within that stretch it comes nearest at 6.71 eV, where ε is −0.08 + 2.8i along b and 0.08 + 2.8i at 18° from a."]}, "run_times": {"this_property": ["r²SCAN single point with independent-particle optics (12 atoms, 300 k-points, 197 bands, k·p interpolation between the k-points): 1.9 min on 16 vCPUs (AMD EPYC)."]}}